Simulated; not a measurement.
{"formula": "MgHf5", "space_group": "P-62m", "property": "Bader charges", "method": {"name": "r²SCAN, with Bader's analysis of the density", "program": "our DFT code", "known_error": "In our tests on over 100 crystals, our DFT code's and VASP's mean charges of an element differed by 0.01 e in the median, and by about 0.3 e at most, in perchlorates, where our DFT code's match a calculation with all the electrons."}, "notes": ["Sites are numbered by element in the order of the structure's list, and are given only where an element's atoms differ by 0.05 e or more.", "A Bader charge is not an oxidation state: in a salt it's usually smaller, and in an alloy it also counts how the atoms share the space.", "Our own script averages the atoms' charges, and gives any maximum of the density on a bond between two like atoms of a non-metal or metalloid to those atoms.", "Electrons between the atoms, as in an electride, count as an atom's unless the density has a maximum there.", "The values leave out spin–orbit coupling."], "structure": {"cell": {"a": 5.491, "c": 5.074}, "sites": [["Mg", "1a", 0, 0, 0], ["Hf", "2c", "1/3", "2/3", 0], ["Hf", "3g", 0.3293, 0, 0.5]], "relaxed_in": "r²SCAN", "starting_structure": "a calculated one from the Open Quantum Materials Database"}, "values": {"mean_charges_e": {"Mg": 1.48, "Hf": -0.3}, "charges_of_unlike_sites_e": {"Hf1": -0.37, "Hf2": -0.24}, "mean_basin_volumes_Å3": {"Mg": 6.3, "Hf": 25.2}}, "ground_state": {"method": "r²SCAN", "program": "our DFT code", "energy_above_hull_meV_per_atom": 71, "magnetic_order": "none"}, "run_times": {"this_property": ["Our DFT code, r²SCAN single point with Bader charges (6 atoms, 810 k-points): 28 s on 4 vCPUs (AMD EPYC)."]}}